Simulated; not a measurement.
{"formula": "CeIrSi2", "space_group": "Cmcm", "property": "orbital make-up of the electronic states", "method": {"name": "r²SCAN, with Löwdin's projections of the states", "program": "our DFT code", "known_error": "In our tests on 61 crystals, our DFT code and VASP agreed within 0.05 eV on a centre and 1 point on a share nine times in ten, but another choice of orbitals often changes a share by 10 to 60% of itself, and typically moves a centre by 0.1 eV, or by 0.3 for an early metal's d and 0.7 for a metal's p."}, "notes": ["Our DFT code projects the states on free atoms' orbitals, made orthogonal by Löwdin's method, and our own script averages over energy, so counts and shares are approximate.", "A shell's centre is the mean energy of the middle 80% of its filled states, over all its element's atoms, and its marks are the means around their 10% and 90% points. Its count includes its share of the bonds, so a formally empty shell has one too.", "Energies are from the Fermi level, and states are counted down to −12 eV, or −17 for Ce 5d and Si 3p. A shell may have gaps between its marks, so its centre is a mean and needn't be a level. Weight in a distant band can pull a mark far out, and the centre too.", "Densities of states are of both spins, and are converged to about 5%, except beside narrow peaks and in dips. Those at the Fermi level are averaged over about 0.1 eV, so beside a steep edge they take in its tail.", "The rest of the states lies in shells that aren't named, such as most elements' outer s, or in no orbital, as between the atoms. Most metals' empty p shells aren't projected on, so their neighbours' counts and shares take in part of that weight.", "The d shell of Ce is wide enough to take in part of the neighbours' states, so its weight in the filled states and at the Fermi level can be too high.", "These states are calculated without spin–orbit coupling, which would split Ce 4f and Ir 5d.", "The remaining notes are on the crystal's structure and ground state.", "r²SCAN leaves the 4f electron of trivalent Ce at the Fermi level, which can make an insulator a metal. A partly filled 4f shell has several states in r²SCAN, and a calculation can end in one that is up to 0.1 eV per atom above the lowest.", "r²SCAN can give a metal moments that are too large, or that the real one lacks, and can choose the wrong order."], "caution": "The crystal's structure or ground state is in some doubt; see the notes after the results.", "structure": {"cell": {"a": 4.221, "b": 16.814, "c": 4.188}, "sites": [["Ce", "4c", 0, 0.1068, 0.25], ["Ir", "4c", 0, 0.3222, 0.25], ["Si", "4c", 0, 0.4625, 0.25], ["Si", "4c", 0, 0.7503, 0.25]], "relaxed_in": "r²SCAN", "starting_structure": "a calculated one from the Materials Project"}, "values": {"filled_shells": {"Ce 5d": {"electrons_per_atom": 2.4, "centre_eV": -2.71, "lower_mark_eV": -8.0, "upper_mark_eV": -0.4}, "Ce 4f": {"electrons_per_atom": 1.1, "centre_eV": -0.48, "lower_mark_eV": -2.4, "upper_mark_eV": 0.0}, "Ir 5d": {"electrons_per_atom": 8.1, "centre_eV": -3.37, "lower_mark_eV": -5.8, "upper_mark_eV": -1.3}, "Si 3p": {"electrons_per_atom": 2.7, "centre_eV": -3.53, "lower_mark_eV": -7.1, "upper_mark_eV": -0.7}}, "states_at_the_fermi_level_per_eV_per_atom": 0.9, "mean_states_per_eV_per_atom_in_ranges_from_the_fermi_level": {"−1.5 to 0 eV": 0.73, "−0.3 to 0 eV": 0.91, "0 to 0.3 eV": 0.92, "0 to 1.5 eV": 2.23}, "shares_at_the_fermi_level_percent": {"Ce 4f": 58, "Ce 5d": 15, "Si 3p": 14, "Ir 5d": 8, "the rest": 6}, "states_at_the_fermi_level_per_eV_per_atom_of_its_element": {"Ce 5d": 0.53, "Ce 4f": 2.07, "Ir 5d": 0.29, "Si 3p": 0.24}}, "ground_state": {"method": "r²SCAN", "program": "our DFT code", "energy_above_hull_meV_per_atom": 8, "magnetic_order": "antiferromagnetic"}, "notes_on_the_results": {"notes": ["Within 1.5 eV of the Fermi level the density of states, per eV and atom and averaged over about 0.1 eV, is highest (4.74) at +1.20 eV. It stays above half of that from +0.98 to +1.38 eV. Within 1.5 eV of the Fermi level it is lowest (0.58) at −1.35 eV.", "The remaining notes are on the crystal's structure and ground state.", "A further run with spin–orbit coupling ended with markedly other moments than the ground state's, which may or may not be the coupling's doing."]}, "run_times": {"this_property": ["Our DFT code, r²SCAN single point with density of states, 2 runs (8 atoms, 16×16×16 k-mesh for the density of states, spin-polarised): 3.0 min (9×9×9 k-mesh) and 5.6 min (13×13×13 k-mesh) on 16 vCPUs (AMD EPYC)."]}}